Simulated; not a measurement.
{"formula": "GdWN3", "space_group": "P2_1/m", "property": "Bader charges", "method": {"name": "r²SCAN, with Bader's analysis of the density", "program": "our DFT code", "known_error": "In our tests on over 100 crystals, our DFT code's and VASP's mean charges of an element differed by 0.01 e in the median, and by about 0.3 e at most, in perchlorates, where our DFT code's match a calculation with all the electrons."}, "notes": ["Sites are numbered by element in the order of the structure's list, and are given only where an element's atoms differ by 0.05 e or more.", "A Bader charge is not an oxidation state: in a salt it's usually smaller, and in an alloy it also counts how the atoms share the space.", "Our own script averages the atoms' charges, and gives any maximum of the density on a bond between two like atoms of a non-metal or metalloid to those atoms.", "The values leave out spin–orbit coupling.", "The remaining notes are on the crystal's structure and ground state.", "The gap in r²SCAN is typically 20 to 30% too narrow, by our tests.", "r²SCAN can choose the wrong magnetic order, or give one to a crystal that really has none."], "caution": "The crystal's structure or ground state is in some doubt; see the notes after the results.", "values": {"mean_charges_e": {"Gd": 2.05, "W": 2.55, "N": -1.53}, "charges_of_unlike_sites_e": {"N1": -1.54, "N2": -1.49, "N3": -1.57}, "mean_basin_volumes_Å3": {"Gd": 16.1, "W": 11.6, "N": 17.1}}, "structure": {"cell": {"a": 5.642, "b": 3.718, "c": 8.023, "beta": 109.98}, "sites": [["Gd", "2e", 0.2248, 0.25, 0.183], ["W", "2e", 0.1557, 0.25, 0.6725], ["N", "2e", 0.0703, 0.25, 0.8762], ["N", "2e", 0.4917, 0.25, 0.7332], ["N", "2e", 0.9849, 0.25, 0.3905]], "relaxed_in": "r²SCAN", "starting_structure": "a calculated one from the Open Quantum Materials Database"}, "ground_state": {"method": "r²SCAN", "program": "our DFT code", "energy_above_hull_meV_per_atom": 8, "magnetic_order": "antiferromagnetic"}, "notes_on_the_results": {"notes": ["The remaining notes are on the crystal's structure and ground state.", "The crystal lies 8 meV per atom above another structure of this formula, one built by analogy with a form of YWN₃, in space group C2/c."]}, "run_times": {"this_property": ["Our DFT code, r²SCAN single point with Bader charges (20 atoms, 144 k-points, spin-polarised): 34 s on 16 vCPUs (AMD EPYC)."]}}